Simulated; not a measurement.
{"formula": "Mg6SnO8", "space_group": "Fm-3m", "property": "point defect", "of": {"defect": "Sb on Sn's site"}, "method": {"name": "HSE06 supercell at one k-point, with the atoms held where r²SCAN left them after a search in PBEsol, and corrected for its size", "program": "VASP 6.6.1, with our DFT code for the band gap and the permittivities, and pydefect 0.10.1 for the correction"}, "notes": ["Charges from +1 to −1 were calculated, in a supercell of 90 atoms whose images lie 10.5 Å apart. There, at one mean-value k-point, away from Γ, VASP relaxed ten defect structures with PBEsol, and then, with r²SCAN, the best at each charge that the defect held. A relaxation stops, often at its first step in the second functional, once it is predicted to gain under 4 meV more in the first or 8 meV in the second, and that gain is counted. One that runs out of steps may have up to 50 meV left. The size correction (after Kumagai and Oba) uses a static permittivity of 9.7.", "Only the nearest neighbours are listed, so longer bonds may be left out.", "The remaining notes are on the crystal's structure and ground state.", "The gap in r²SCAN is typically 20 to 30% too narrow, by our tests."], "caution": "Some of these results are doubtful; see the notes after them.", "structure": {"cell": {"a": 8.537}, "sites": [["Mg", "24d", 0, 0.25, 0.25], ["Sn", "4a", 0, 0, 0], ["O", "8c", 0.25, 0.25, 0.25], ["O", "24e", 0.2391, 0, 0]], "relaxed_in": "r²SCAN", "starting_structure": "a guess, made by putting other elements into a known structure and scaling its cell"}, "values": {"host_band_gap_eV": 5.57, "stable_charges": [1, 0], "further_charges_may_be_stable": true, "transition_levels": [{"charges": "+1/0", "above_valence_band_eV": null, "below_conduction_band_eV": null}]}, "ground_state": {"method": "r²SCAN", "program": "our DFT code", "energy_above_hull_meV_per_atom": 64, "magnetic_order": "none"}, "notes_on_the_results": {"notes": ["The perfect crystal gains by a distortion that a defect or a carrier set off in another calculation, so it is probably unstable at 0 K, and these numbers are for the undistorted form.", "VASP then ran HSE06 on two of the defect's structures and on the perfect cell, with the atoms held. Those are the states that were stable in r²SCAN or might become so, and the hybrid hasn't tested any other charge. The valence-band top is the perfect cell's highest level, moved by r²SCAN's step from its k-point to the true top, and the gap of 5.6 eV is HSE06's by our DFT code. These values leave out spin–orbit coupling, which hardly changes the ground state's gap.", "As the Fermi level rises through the gap, the defect's charge goes from +1 to 0. (+1/0) isn't settled: at a charge of 0, the study in r²SCAN, with self-interaction taken out, traps its electron, and the hybrid binds it less than that study does, and by under 0.6 eV if at all, on a structure from that study. It isn't known whether the defect can turn negative.", "Counting from the valence-band top, the study from r²SCAN's energies, in the same gap, has (+1/0) at 4.37 eV. That study's energy at a charge of 0 isn't plain r²SCAN's, whose self-interaction tends to spread a carrier. The trapped electron's energy is taken from its orbital, as calculated in the same structure without that carrier. Not all of that study's levels are settled.", "At a charge of +1, it has 6 O at 1.98 Å, where Sn had 6 O at 2.04 Å.", "With self-interaction taken out, the study in r²SCAN traps an electron 1.20 eV from the conduction-band bottom, at a charge of 0. Methods can differ by half an eV or more on such a carrier, even on one structure.", "These further numbers aren't settled. A state at a charge of 0 isn't counted, since a carrier is bound less than in r²SCAN with its self-interaction taken out. If it is counted, then by HSE06's own states, at +1 and 0, (+1/0) lies 0.16 eV below the conduction-band bottom.", "No starting structure put a second electron into the first one's distortion, so a state with two may lie lower than any here, which would deepen its level or add one.", "HSE06 often makes so wide a gap too narrow, by a few tenths of an eV or, in the widest, by over 2 eV, so levels may lie further from one edge or both than is given, and one just inside the true gap may be missed."], "on_the_method": {"known_error": "Twenty donors' levels were 0.13 eV from measured ones on average, but the eight deeper than 0.1 eV were 0.3 off and the worst 1.2."}}, "run_times": {"this_property": ["Our DFT code, HSE06 single point with band energies (15 atoms, 3×3×3 k-mesh, bands at 1 k-point): 12 s on 16 vCPUs (AMD EPYC).", "Our DFT code, r²SCAN single point with band energies (15 atoms, 5×5×5 k-mesh, bands at 4 k-points): 4 s on 4 vCPUs (AMD EPYC).", "Our DFT code, r²SCAN DFPT Γ-point phonons, permittivity and Born charges with their ground state (15 atoms, 4×4×4 k-mesh, further k-points of its own for the field's response): 16 s on 16 vCPUs (AMD EPYC).", "pydefect, finite-size charge corrections, 14 runs: 2 to 3 s each on 4 vCPUs (AMD EPYC), summing to 33 s.", "Its runs, timed or not, include those on the perfect crystal, and the semilocal search for the defect's structures."]}}